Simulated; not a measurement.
{"formula": "TlAgSnF6", "space_group": "P312", "property": "phonon spectrum", "method": {"name": "harmonic phonons by finite displacements in r²SCAN", "program": "Our DFT code for the forces and phonopy 4.13 for the interpolation, with our own scripts for the force constants and sums", "known_error": "In our tests of r²SCAN, 11 of 136 crystals with a measured structure had an imaginary mode, and in 7 crystals whose lowest mode was at 20i to 73i cm⁻¹, VASP's lay within 9 cm⁻¹ of it."}, "notes": ["The LO–TO splitting is from Born charges and ε∞ found by perturbation theory in our DFT code with r²SCAN.", "The optical frequencies at Γ are without the shift of the longitudinal modes.", "The zone's boundary is listed only where a wave doubles the cell.", "A negative frequency is an imaginary one.", "Wavevectors q are in the reciprocal axes of the conventional cell.", "The vibrations are calculated without spin–orbit coupling, which can shift them with such heavy atoms.", "The remaining notes are on the crystal's structure and ground state.", "r²SCAN puts Cu's and Ag's filled d levels too high, so such a compound's gap is typically 1 to 2 eV too narrow, and can close.", "With spin–orbit coupling a gap in r²SCAN is usually too narrow, so it needn't be nearer the real one than the gap without."], "caution": "Some of these results are doubtful; see the notes after them.", "structure": {"cell": {"a": 6.058, "c": 5.433}, "sites": [["Tl", "1a", 0, 0, 0], ["Ag", "1d", "1/3", "2/3", 0.5], ["Sn", "1f", "2/3", "1/3", 0.5], ["F", "6l", 0.4016, 0.0587, 0.7053]], "relaxed_in": "r²SCAN", "starting_structure": "a calculated one from the Alexandria database"}, "values": {"has_imaginary_modes": null, "highest_frequency_cm-1": 570, "optical_frequencies_at_gamma_cm-1": [-4, 49, 53, 53, 62, 62, 110, 127, 127, 153, 153, 178, 221, 221, 236, 262, 262, 288, 440, 440, 517, 529, 529, 551], "highest_longitudinal_frequency_at_gamma_cm-1": 570, "frequencies_at_zone_boundary_cm-1": {"M": [-11, -4, 26, 41, 45, 47, 61, 78, 97, 98, 106, 127, 162, 167, 170, 228, 230, 243, 258, 266, 305, 442, 454, 518, 527, 550, 562], "L": [6, 12, 27, 38, 42, 49, 61, 82, 87, 100, 101, 124, 158, 164, 168, 226, 230, 252, 255, 265, 300, 442, 462, 523, 533, 536, 550], "A": [36, 36, 37, 38, 42, 42, 59, 62, 62, 127, 127, 133, 152, 152, 161, 224, 224, 261, 261, 275, 285, 447, 447, 524, 524, 549, 556]}, "dispersion_cm-1": {"(ζ, 0, 0)": {"ζ = 0": [-4, 0, 0, 0, 49, 53, 62, 62, 63, 110, 127, 143, 153, 153, 178, 221, 233, 236, 262, 288, 292, 440, 442, 517, 529, 551, 570], "ζ = 1/4*": [-10, 11, 23, 37, 42, 51, 58, 68, 70, 107, 126, 130, 160, 161, 173, 224, 234, 237, 260, 275, 301, 441, 448, 517, 529, 550, 566], "ζ = 1/2": [-11, -4, 26, 41, 45, 47, 61, 78, 97, 98, 106, 127, 162, 167, 170, 228, 230, 243, 258, 266, 305, 442, 454, 518, 527, 550, 562]}, "(ζ, ζ, 0)": {"ζ = 0": [-4, 0, 0, 0, 49, 53, 62, 62, 63, 110, 127, 143, 153, 153, 178, 221, 233, 236, 262, 288, 292, 440, 442, 517, 529, 551, 570], "ζ = 1/3*": [7, 13, 25, 41, 42, 45, 71, 76, 92, 106, 107, 118, 164, 168, 169, 226, 230, 247, 256, 263, 307, 443, 451, 518, 544, 546, 551], "ζ = 1/2": [-11, -4, 26, 41, 45, 47, 61, 78, 97, 98, 106, 127, 162, 167, 170, 228, 230, 243, 258, 266, 305, 442, 454, 518, 527, 550, 562]}, "(0, 0, ζ)": {"ζ = 0": [0, 0, 0, 18, 53, 53, 56, 62, 62, 122, 127, 127, 153, 153, 178, 221, 221, 262, 262, 269, 288, 440, 440, 529, 529, 551, 556], "ζ = 1/4*": [18, 23, 26, 30, 48, 52, 58, 59, 65, 126, 126, 128, 151, 154, 171, 220, 224, 261, 262, 271, 287, 440, 447, 523, 530, 550, 556], "ζ = 1/2": [36, 36, 37, 38, 42, 42, 59, 62, 62, 127, 127, 133, 152, 152, 161, 224, 224, 261, 261, 275, 285, 447, 447, 524, 524, 549, 556]}}, "density_of_states": {"bin_width_cm-1": 40, "percent_of_modes": [14, 16, 9, 7, 8, 8, 10, 4, 0, 0, 0, 7, 1, 13, 1], "percent_imaginary": 0.9}, "mean_frequency_cm-1": null, "zero_point_energy_meV_per_atom": null, "vibrational_entropy_J_per_K_mol_atoms": null, "isochoric_heat_capacity_J_per_K_mol_atoms": null}, "ground_state": {"method": "r²SCAN", "program": "our DFT code", "energy_above_hull_meV_per_atom": 22, "magnetic_order": "none"}, "notes_on_the_results": {"notes": ["The force constants are from frozen waves at 4 distinct wavevectors, on a superlattice that is at least 10 Å across. One more wave was calculated, where the interpolation was imaginary. 2 further waves were calculated apart, and the interpolation doesn't use them.", "It isn't settled whether any mode is imaginary. The lowest calculated mode is 11i cm⁻¹ at q = (1/3, 0, 0). That mode's stiffness is within the calculation's noise of zero. It has 48% of its kinetic energy on F, 30% on Sn and 12% on Ag. F moves furthest.", "The sums over the modes don't count as values, since they need every mode to be real, which is in doubt. With every imaginary mode, which is 0.9% of all, taken as a real one of the same size, the sums over the zone give a mean frequency of 215 cm⁻¹, a zero-point energy of 40.0 meV per atom, and at 298 K an entropy of 37.3 and a heat capacity of 21.9 J/(K·mol of atoms). The lowest gap in the spectrum runs from 143 to 151 cm⁻¹.", "The dispersion's lines are in the reciprocal axes of the conventional cell, and run from Γ up to the wave that doubles the primitive cell. A point with * is interpolated, which is least sure for the lowest branches, and can make a real mode imaginary. At ζ = 0 the longitudinal modes have their shift for that direction. Here the interpolation may well make the lowest modes too soft."]}, "run_times": {"this_property": ["Our DFT code, r²SCAN single point, 50 runs: from 13 s (9 atoms, 96 k-points) to 57 s (18 atoms, 48 k-points) on 4 vCPUs (Intel Xeon), summing to 34 min.", "Our DFT code, r²SCAN single point, 49 runs: from 11 s (27 atoms, 30 k-points) to 1.9 min (72 atoms, 12 k-points) on 16 vCPUs, summing to 32 min.", "Our DFT code, r²SCAN DFPT permittivity and Born charges with their ground state (9 atoms, 80 k-points, further k-points of its own for the field's response): 9 s on 16 vCPUs (Intel Xeon).", "phonopy, phonon spectrum and thermal properties from given force constants (9 atoms): 2 s on 4 vCPUs (Intel Xeon).", "phonopy, phonon density of states from given force constants (9 atoms): 2 s on 4 vCPUs (Intel Xeon).", "phonopy, phonon dispersion from given force constants (9 atoms): 2 s on 4 vCPUs (Intel Xeon).", "Together these used 11 vCPU-hours."]}}